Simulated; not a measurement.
{"formula": "C8H12BClN4Se2Zn", "space_group": "P-1", "property": "refractive index and optical absorption", "method": {"name": "r²SCAN+rVV10 by independent particles, moved to HSE06's gap, without excitons, local fields, phonons or spin–orbit coupling", "program": "dft", "known_error": "In our tests on three crystals of molecules or rare-gas atoms the refractive index was 6 to 9% too high, partly because their relaxed cells are denser than the measured ones."}, "notes": ["Local fields, which are strong in a molecule or a molecular ion, would lower the index most along its bonds, and can halve the birefringence.", "The onsets rest on HSE06's gap, which is too narrow in such crystals, and leave out excitons, which lower a real edge and so take back much of that error, or reverse it. In our two tests, that gap lay 0.3 and 0.4 eV above the measured edge of absorption.", "The remaining notes are on the crystal's structure and ground state.", "In a crystal of molecules, the gap in r²SCAN+rVV10 was typically 35 to 45% narrower than by G₀W₀ in our tests."], "values": {"refractive_index_at_long_wavelengths": 1.86, "electronic_permittivity": 3.47, "refractive_index_at_589_nm": 1.91, "refractive_index_at_589_nm_by_polarisation": {"at 22° from b": 1.78, "at 29° from c": 1.88, "at 49° from a": 2.07}, "birefringence_at_long_wavelengths": 0.255, "birefringence_at_589_nm": 0.295, "abbe_number": 23, "onset_of_direct_absorption_at_1_per_μm_eV": 4.39, "onset_above_band_gap_eV": 0.12, "onset_of_direct_absorption_at_10_per_μm_eV": 4.43, "direct_absorption_at_589_nm_per_μm": 0, "efficiency_of_an_ideal_solar_cell_0.5_μm_thick_by_direct_absorption_percent": 0.0}, "structure": {"cell": {"a": 7.394, "b": 8.295, "c": 11.631, "alpha": 71.59, "beta": 78.37, "gamma": 71.43}, "sites": [["Zn", "2i", 0.0967, 0.0759, 0.3295], ["B", "2i", 0.4837, 0.0779, 0.7467], ["C", "2i", 0.2182, 0.717, -0.0078], ["C", "2i", 0.3009, 0.3622, 0.6016], ["C", "2i", 0.3013, 0.4385, 0.4798], ["C", "2i", 0.3241, 0.8177, 0.1416], ["C", "2i", 0.3692, 0.2162, 0.9284], ["C", "2i", 0.4483, 0.7985, 0.4891], ["C", "2i", 0.448, 0.2709, 0.9999], ["C", "2i", 0.4879, 0.6323, 0.7059], ["N", "2i", 0.3606, 0.751, 0.0445], ["N", "2i", 0.4573, 0.2153, 0.6206], ["N", "2i", 0.4585, 0.3367, 0.4244], ["N", "2i", 0.4889, 0.8383, 0.1594], ["H", "2i", 0.1401, 0.6338, 0.0628], ["H", "2i", 0.1186, 0.8413, 0.9497], ["H", "2i", 0.2005, 0.4002, 0.6759], ["H", "2i", 0.2061, 0.5543, 0.4272], ["H", "2i", 0.2247, 0.2098, 0.9326], ["H", "2i", 0.2915, 0.6481, -0.0766], ["H", "2i", 0.3418, 0.0262, 0.7833], ["H", "2i", 0.449, 0.7575, 0.7291], ["H", "2i", 0.3858, 0.3186, 0.0791], ["H", "2i", 0.3774, 0.0461, 0.2627], ["H", "2i", 0.3877, 0.4571, 0.249], ["H", "2i", 0.3661, 0.5758, 0.7341], ["Se", "2i", 0.0813, 0.8628, 0.2305], ["Se", "2i", 0.2335, 0.9791, 0.5226], ["Cl", "2i", 0.0362, 0.3592, 0.2234]], "relaxed_in": "r²SCAN+rVV10", "starting_structure": "a measured one from the Crystallography Open Database"}, "ground_state": {"method": "r²SCAN+rVV10", "program": "dft", "energy_above_hull_meV_per_atom": 253, "magnetic_order": "none"}, "notes_on_the_results": {"notes": ["Every transition is moved up by 0.72 eV, which makes the least direct gap 4.39 eV, as in HSE06. The band gap in HSE06 is 4.26 eV, and without phonons nothing is absorbed between the two.", "The transition across r²SCAN+rVV10's least direct gap, at Γ, is allowed: its Kane energy 2|p|²/m is 2.01 eV, as a mean over polarisations.", "Some polarisation reaches 1 per μm at 4.39 eV, and at 4.58 eV all of them do, a spread of 0.20 eV. The first polarisation lies nearly perpendicular to the bc plane and the last at 46° from b, 89° apart.", "Up to 11 eV, the mean ε₂, smoothed by 0.1 eV, has peaks of 2.7 at 4.6 eV, 2.9 at 5.1 eV, 4.5 at 7.4 eV and 3.3 at 9.3 eV.", "The remaining notes are on the crystal's structure and ground state.", "Its volume ends 6% smaller than in the measured structure from which it began. The calculation leaves out thermal and zero-point expansion."]}, "run_times": {"this_property": ["HSE06 single point with band energies (58 atoms, 12 k-points, bands at 6 k-points): 20 s on 32 vCPUs (AMD EPYC).", "r²SCAN+rVV10 single point with independent-particle optics (58 atoms, 32 k-points, 267 bands, k·p interpolation between the k-points): 71 s on 16 vCPUs (Intel Xeon).", "r²SCAN+rVV10 single point with independent-particle optics (58 atoms, 32 k-points, 1 k-point for the optics, 91 empty bands): 55 s on 16 vCPUs (Intel Xeon).", "Together these used 44 vCPU-minutes."]}}